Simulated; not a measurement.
{"step": "Ru(CH2CHCH2)2(cod)* + O* → Ru(cyclo[CCH2CH2CHCHCH2CH2CH])(CH2CHCH2)2* + OH*", "abbreviations": {"cod": "1,5-cyclooctadiene, C8H12"}, "face": "Ru(0001)", "about": "Part of a network of reactions for the thermal atomic layer deposition of Ru on itself. The slab was cut from the crystal at rev-vdW-DF2's lattice (a = 2.711, c = 4.276 Å), and is 6.4 Å thick, with its lowest 50% of atoms held. In rev-vdW-DF2's tests of this slab with Cl, CO and an adatom, a finer k-mesh than the energies' moved an energy of adsorption by up to 0.01 eV (0.5%), a wider cell (where the site was the same) by 0.01 eV (0.6%), and more held layers by 0.07 eV (3.3%), where the percentages are of those energies' mean size.", "method": "Plane-wave PAW DFT in our DFT code. rev-vdW-DF2 made the structures and vibrations, from starts that learned potentials proposed, and r²SCAN+rVV10, optB88-vdW and RPBE are single points on those structures. optB88-vdW is close kin to rev-vdW-DF2, so their agreement shows little, and RPBE has no dispersion, so it binds large fragments too weakly. A star marks what is adsorbed. Each fragment is alone in its cell on a clean face, where a film that grows is crowded and rough. Energies are electronic, with no zero-point energy unless they say so. The slab is Ru100, with its lowest 50 atoms held, in a cell of 1.59 nm² by 27.5 Å, with a dipole correction. Its k-mesh is 2×2 shifted for structures and 3×3 shifted for energies, which are extrapolated from a Gaussian smearing of 0.2 eV. Each energy had a search for lower electronic states. rev-vdW-DF2's also tested for a magnet, and the other methods have spin only where it found one. Wavenumbers are with the slab held still, so by the reduced mass the stretch of a bond to one of its atoms is too low, by up to about half where that atom is much the lighter. Reactants and products are each at their lowest found, and apart, from runs that aren't among those timed here. For a metal complex that any cycle doses, a whole silane, H2, O2, O3 and N2O, that is only among the forms in which it lands from the gas. Atoms count as bonded within 1.22 times the sum of their covalent radii plus 0.1 Å, and hollows of different stacking aren't told apart.", "search": "The learned potential PET-MAD began 18 scans and 40 guesses with the bonds half made, and refined the lowest, which it also tried at 24 other places. Another learned potential climbed from 32 copies of the lowest tops. DFT tried 3 of the lowest paths, and a lower one may exist. Moves between sites and conformers are taken to be faster than the step. One calculator jumped between all these structures, which is the likely cause of any warning on its trajectory's energy.", "known_errors": ["Against 15 barriers of small molecules on Ru, Rh, Ir and NiAl, derived from measurements (three are those of functionals that match molecular beams, one of them RPBE), the mean absolute error was 0.41 eV (46% of the mean size) in rev-vdW-DF2, 0.50 (55%) in r²SCAN+rVV10, 0.35 (39%) in optB88-vdW and 0.16 (18%) in RPBE. On average rev-vdW-DF2 put the 7 from the gas 0.56 eV (77%) too low, the 5 splittings on the surface 0.29 eV (31%) too low and the 3 recombinations 0.28 eV (22%) too high. In rev-vdW-DF2, 29 differences between them of over 0.2 eV (0.87 on average) were 58% off, and 86% had the right sign. So rev-vdW-DF2 missed our pass mark (0.2 eV and 25%, with differences under 50% off and 85% right in sign). RPBE met it. Trends between faces are barely tested. No measured case had a halogen, a precursor or a large ligand, or was on Mo or a silicide.", "In all 26 whole reactions that were checked against tabulated enthalpies (of metal halides, carbonyls and RuO₄), all four methods put the way from the gaseous precursor to the film too far uphill, by a mean 1.6 to 1.9 eV a molecule (47% to 57% of the mean size). Their spread doesn't show this error, and how it's shared among the steps is unknown.", "A random 162 steps were searched again on PET-MAD alone, about three times as hard and from another seed. In rev-vdW-DF2 its top was over 0.1 eV lower (about 14% of a typical barrier) in 24, and that much higher in 11. Only 10 of the lower ones were converged saddles that lead to the products, and those were at most 0.5 eV lower.", "As a test of the program alone, VASP made r²SCAN+rVV10 single points on the same structures for 1099 steps of smaller fragments without spin. Its barriers differed from our DFT code's by a mean 0.004 eV (0.6% of their mean size), and by at most 0.03."], "outcome": "The top is a saddle that was converged on DFT's forces, with a negative curvature along its mode. DFT relaxations from its two sides gave the structures before and after it. Those could stop at 0.05 eV/Å, so either may be a shelf and no true minimum.", "top_above_the_reactants_eV": {"rev-vdW-DF2": 1.41, "r²SCAN+rVV10": 1.45, "optB88-vdW": 1.46, "RPBE": 1.86, "range": "0.45 eV, 29% of their mean size (0.05 eV without RPBE)"}, "reaction_energy_eV": {"rev-vdW-DF2": -1.67, "r²SCAN+rVV10": -1.95, "optB88-vdW": -1.23, "RPBE": -0.22, "range": "1.73 eV, 136% of their mean size (0.72 eV without RPBE)", "signs": "agree"}, "rates": {"about": "By transition-state theory, at kT/h over the highest in free energy of the top and the two sides, with no tunnelling, diffusion or count of equivalent paths. Where two fragments meet, a constant is per site, and is to be multiplied by both coverages. The adsorbate's atoms vibrate harmonically on a rigid slab, with imaginary modes and those under 50 cm⁻¹ raised to that, which understates the entropy of what is loosely bound.", "°C": [200, 300, 400], "forward": {"rev-vdW-DF2_zero_point_change_to_the_top_eV": -0.17, "rev-vdW-DF2_prefactor_over_the_top_at_300_°C_per_s": "5.1e+12", "log10_rate_constant_per_s": {"rev-vdW-DF2": [-0.5, 1.9, 3.5], "r²SCAN+rVV10": [-1.0, 1.5, 3.2], "optB88-vdW": [-1.0, 1.4, 3.2], "RPBE": [-5.3, -2.1, 0.1], "range": [4.8, 4.0, 3.4], "range_without_RPBE": [0.5, 0.5, 0.3]}}, "backward": {"rev-vdW-DF2_zero_point_change_to_the_top_eV": 0.11, "rev-vdW-DF2_prefactor_over_the_top_at_300_°C_per_s": "1.5e+13", "log10_rate_constant_per_s": {"rev-vdW-DF2": [-20.7, -14.8, -10.7], "r²SCAN+rVV10": [-24.2, -17.6, -13.1], "optB88-vdW": [-16.6, -11.4, -7.7], "RPBE": [-10.2, -6.1, -3.2], "range": [14.0, 11.5, 9.9], "range_without_RPBE": [7.6, 6.2, 5.4]}}}, "in_rev-vdW-DF2": {"apart": {"Ru(CH2CHCH2)2(cod)*": "C to 2 Ru; H to 1 Ru; C to 1 Ru", "O*": "O to 3 Ru", "Ru(cyclo[CCH2CH2CHCHCH2CH2CH])(CH2CHCH2)2*": "Ru to 3 Ru; C to 1 Ru (×3); C to 2 Ru (×4); H to 1 Ru (×3)", "OH*": "O to 3 Ru"}, "along_the_path": {"before": {"eV_against_the_top_on_the_structures_mesh": -0.93, "parting_C30–H31_Å": 1.12, "forming_H31–O38_Å": 2.8, "bonded": "C to 1 Ru (×3); H to 1 Ru; O to 3 Ru"}, "top": {"eV_against_the_top_on_the_structures_mesh": 0.0, "parting_C30–H31_Å": 1.36, "forming_H31–O38_Å": 1.33, "bonded": "C to 1 Ru (×4); H to 1 Ru (×2); O to 2 Ru"}, "after": {"eV_against_the_top_on_the_structures_mesh": -0.46, "parting_C30–H31_Å": 2.2, "forming_H31–O38_Å": 0.99, "bonded": "C to 1 Ru (×4); H to 1 Ru (×2); O to 2 Ru"}}, "at_the_top": {"bonds_to_the_slab_Å": {"C2–Ru(s)": [2.46], "H3–Ru(s)": [1.88], "C5–Ru(s)": [2.28], "C7–Ru(s)": [2.23], "C30–Ru(s)": [2.26], "H34–Ru(s)": [1.95], "O38–Ru(s)": [2.06, 2.1]}, "own_bonds_Å": {"Ru1–C2": 2.2, "C2–H3": 1.15, "C2–C5": 1.48, "C5–C7": 1.42, "Ru1–C10": 2.22, "Ru1–C13": 2.15, "C10–C13": 1.41, "Ru1–C15": 2.16, "C13–C15": 1.43, "Ru1–C18": 2.23, "Ru1–C20": 2.23, "C18–C20": 1.41, "C20–C22": 1.52, "C22–C25": 1.55, "Ru1–C28": 2.16, "C25–C28": 1.51, "Ru1–C30": 2.29, "C28–C30": 1.44, "C30–H31": 1.36, "C30–C32": 1.53, "C32–H34": 1.14, "C18–C35": 1.51, "C32–C35": 1.54}, "bader_charge_e": -0.83, "bader_charges_e": {"Ru1": 0.76, "C2": -0.24, "C5": -0.13, "C7": -0.15, "C10": -0.12, "C13": -0.07, "C15": -0.09, "C18": -0.1, "C20": -0.08, "C22": 0.05, "C25": 0.05, "C28": -0.1, "C30": -0.41, "C32": 0.02, "C35": 0.05, "O38": -0.96}, "work_function_eV": {"clean": 5.29, "with_it": 4.04}, "d_band_centre_of_the_bonded_atoms_when_clean_eV": -1.46, "largest_move_of_a_slab_atom_Å": 0.12, "wavenumbers_cm-1": "1299i 33 52 68 91 99 106 128 142 182 187 194 214 227 262 267 277 292 301 314 332 339 350 375 394 402 413 442 450 467 483 498 541 559 590 673 680 714 760 774 791 794 804 814 831 849 851 877 884 887 906 915 919 919 947 955 963 966 971 982 1005 1007 1045 1082 1131 1147 1157 1174 1180 1182 1189 1209 1215 1222 1232 1271 1275 1283 1308 1312 1318 1345 1360 1366 1371 1388 1416 1423 1433 1455 1460 1472 1480 2400 2434 2848 2890 2898 2950 2959 2961 2962 2984 2995 3004 3005 3021 3022 3025 3041 3074 3078 3099 3104", "structure_Å": "Ru1 0.00 0.00 3.87; C2 0.82 1.37 2.36; H3 0.78 0.47 1.66; H4 1.84 1.71 2.60; C5 -0.16 2.46 2.16; H6 -1.22 2.19 2.31; C7 0.18 3.83 2.30; H8 -0.59 4.54 2.63; H9 1.20 4.10 2.58; C10 -0.53 1.27 5.61; H11 -1.36 1.97 5.45; H12 -0.64 0.62 6.48; C13 0.74 1.61 5.10; H14 0.89 2.56 4.58; C15 1.73 0.57 5.04; H16 2.64 0.77 4.47; H17 1.86 -0.11 5.88; C18 -1.39 -1.47 4.81; H19 -2.12 -0.91 5.41; C20 -0.11 -1.67 5.35; H21 0.07 -1.22 6.33; C22 0.80 -2.84 5.03; H23 1.42 -3.05 5.92; H24 0.20 -3.74 4.87; C25 1.73 -2.58 3.82; H26 2.72 -2.24 4.18; H27 1.92 -3.52 3.27; C28 1.19 -1.52 2.90; H29 1.99 -0.95 2.38; C30 -0.10 -1.61 2.26; H31 -1.00 -0.64 1.96; C32 -1.00 -2.78 2.68; H33 -0.41 -3.66 2.94; H34 -1.70 -3.10 1.84; C35 -2.00 -2.38 3.77; H36 -2.42 -3.28 4.26; H37 -2.85 -1.86 3.30; O38 -2.10 0.01 1.62; Ru(s) 1.41 1.08 -0.01; Ru(s) 0.02 3.44 0.11; Ru(s) 0.07 -1.34 0.02; Ru(s) -1.31 -3.65 0.01; Ru(s) -2.69 -1.22 0.02; Ru(s) -1.38 1.03 -0.02"}}, "notes": ["Ru(CH2CHCH2)2(cod)* is taken as it lands from the gas, with no full bond from its Ru to the slab. A form with one may be much lower, and may be the one in which it lands on another face.", "Whatever has over nine atoms other than H is in a wider cell than the rest. Each energy is taken against its own cell's clean slab."], "run_times": ["a search for a fragment's poses with the learned potential PET-MAD (137 atoms): 1,658 s on 16 vCPUs (Intel Xeon).", "a search for a step's saddles with the learned potential PET-MAD (138 atoms): 2,783 s on 16 vCPUs (Intel Xeon).", "rev-vdW-DF2 search for a saddle and its ends in our DFT code, with the learned potential PET-MAD choosing the steps, 2 runs (138 atoms): 1,501 to 2,202 s each on 16 vCPUs (AMD EPYC).", "rev-vdW-DF2 relaxation of a slab in our DFT code (100 atoms): 82 s on 16 vCPUs (AMD EPYC).", "rev-vdW-DF2 single point on a slab in our DFT code, with a search for lower electronic states, 2 runs (100 atoms): 43 to 1,062 s each on 16 vCPUs (AMD EPYC).", "r²SCAN+rVV10 single point on a slab in our DFT code, with a search for lower electronic states, 2 runs (100 to 138 atoms): 330 to 1,391 s each on 16 vCPUs (AMD EPYC, Intel Xeon).", "optB88-vdW single point on a slab in our DFT code, with a search for lower electronic states, 2 runs (100 to 138 atoms): 94 to 177 s each on 16 vCPUs (AMD EPYC).", "RPBE single point on a slab in our DFT code, with a search for lower electronic states, 2 runs (100 to 138 atoms): 73 to 126 s each on 16 vCPUs (AMD EPYC).", "searches for saddles and their ends with a learned potential, and not DFT (138 atoms): 22 s on one shared H100.", "a run of our DFT code that needed more memory (138 atoms): 1,449 s on 16 vCPUs (AMD EPYC).", "rev-vdW-DF2 single point on a slab in our DFT code, with a search for lower electronic states (138 atoms): 485 s on 32 vCPUs (AMD EPYC).", "rev-vdW-DF2 force constants of an adsorbate by finite differences in our DFT code, 7 runs (138 atoms): 1,227 to 4,876 s each on 16 vCPUs (AMD EPYC, Intel Xeon)."]}